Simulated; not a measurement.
{"formula": "WOCl4", "space_group": "I4", "property": "the electronic and static permittivities, Born charges and optical vibrations at Γ", "method": {"name": "the dielectric response, starting from the crystal as relaxed in r²SCAN+D4", "program": "our DFT code", "run_in": "r²SCAN+D4", "as_run": ["Our DFT code calculated the response to a field by perturbation theory in r²SCAN, and the vibrations at Γ from displacements in r²SCAN+D4, for the relaxed crystal."], "by_quantity": ["birefringence: r²SCAN, of the electrons alone, at long wavelengths; in size", "electronic permittivity: r²SCAN", "refractive index: r²SCAN, of the electrons alone, at long wavelengths"], "in_general": "Perturbation theory gives the electronic permittivity and, except in most magnets, the Born charges. Where it can't take the ground state's functional, another stands in. Harmonic vibrations give the ions' part. Against measurements, r²SCAN's electronic permittivity was typically 5% off (HSE06's 2%), at worst 31% high or 66% low, and the top frequency 3%. Across 120 crystals, r²SCAN's static permittivity was typically 4% off below 20, and 21% above. Our DFT code gives the electrons' response and force constants. A repeat uses VASP. Our own scripts take slopes where runs give only forces or Berry phases, impose symmetry and sum rules, find the modes, and apply Gonze and Lee's formulas."}, "notes": ["Our DFT code calculated the response to a field by perturbation theory in r²SCAN, and the vibrations at Γ from displacements in r²SCAN+D4, for the relaxed crystal."], "values": {"electronic_permittivity": "3.94 (in r²SCAN)", "static_permittivity": 5.6, "refractive_index": "1.986 (in r²SCAN)", "birefringence": "0.092 (in r²SCAN)", "lowest_optical_vibration_at_Γ_in_cm⁻¹": 76, "highest_vibration_at_Γ_without_the_longitudinal_shift_in_cm⁻¹": 827, "highest_vibration_at_Γ_with_the_longitudinal_shift_in_cm⁻¹": 921}, "structure": {"cell": {"a": 8.541, "c": 3.916}, "sites": [["W", "2a", 0, 0, 0], ["O", "2a", 0, 0, 0.4413], ["Cl", "8c", 0.0683, 0.7428, 0.9242]], "relaxed_in": "r²SCAN+D4", "starting_structure": "a measured one from the Crystallography Open Database"}, "notes_on_the_results": {"notes": ["Electronic permittivity ε∞, with the ions held: 4.06 in the plane of a and b and 3.70 along c, with a mean of 3.94. Well below the gap and above the vibrations, the mean gives a refractive index of 1.986, and the birefringence is 0.092, with the lower index for a field along c.", "Born charges in e, as means over directions: W +5.82, O −2.06 (principal values −5.03, −0.58 and −0.58), Cl −0.94 (principal values −2.10, −0.44 and −0.28). For a shift and a field along c they are +6.23, −5.03 and −0.30.", "Static permittivity, with the ions free and the cell held: 5.84 in the plane of a and b and 5.14 along c, with a mean of 5.61. Of the 1.66 that the ions add to the mean, 0.50 comes from the vibration at 336 cm⁻¹ (kinetic energy 64% O, 22% W and 14% Cl), 0.32 from that at 143 cm⁻¹ (85% Cl and 13% W) and 0.30 from that at 363 cm⁻¹ (67% Cl and 26% O). The polar vibrations' mean frequency, weighted by what each adds and taken over inverse squares, is 235 cm⁻¹. That leaves out those under 143 cm⁻¹, which together add only 0.07.", "Optical vibrations at Γ, without the longitudinal shift, in cm⁻¹: 76*, 110, 129* (×2), 143* (×2), 167*, 218, 326, 336* (×2), 363* (×2), 397*, 827*. Those marked * are infrared-active. The lowest one's kinetic energy is 100% Cl, and the highest one's 94% O. With the field that a long polar wave brings, the highest frequency in any direction is 921 cm⁻¹."]}, "run_times": {"this_calculation": ["Our DFT code, r²SCAN+D4 finite-difference Γ-point phonons with their ground state (6 atoms, 160 k-points): 24 s on 16 vCPUs (AMD EPYC).", "Our DFT code, r²SCAN DFPT permittivity and Born charges with their ground state (6 atoms, 160 k-points, further k-points of its own for the field's response): 7 s on 16 vCPUs (AMD EPYC).", "Together these used 8.3 vCPU-minutes."]}}